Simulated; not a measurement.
{"formula": "ScNi4P3", "space_group": "P4/mmm", "property": "optical response and colour of a metal", "method": {"name": "r²SCAN", "program": "dft", "known_error": "In our tests on 21 metals, its reflectance near 633 nm missed the measured one by 4 percentage points in the median, but by 19 to 28 in copper, TiN and AuAl₂, and in an earlier test by 38 in VN."}, "notes": ["The spectrum is that of independent particles, without local fields or spin–orbit coupling. The free electrons' damping isn't calculated, but taken as 0.1 eV. The transitions between bands are smeared by 0.1 eV, and their lifetimes, which would smooth peaks and dips, are left out.", "A reflectance is a flat surface's at normal incidence, and the colour is that of its mirror reflection in daylight. They and ε are means over polarisations. The film is free-standing and has that mean ε, and the sunlight is AM1.5G. The sphere is far smaller than the wavelength, and a value for a range is a mean over photon energy. The dip is the lowest clear local minimum from 390 to 750 nm, and its place is only rough.", "The lowest plasmon is taken as the first energy at which ε₁ rises through zero with an ε₂ under 2, or under 5 if that zero is sharp. The strongest peak of energy loss can lie far higher. Over 8 eV ε₁ often grazes zero, so the plasmon can be many eV wide, and another zero could have counted. Its energy hasn't been tested against measurement."], "values": {"unscreened_plasma_energy_of_free_electrons_eV": 4.94, "least_unscreened_plasma_energy_over_polarisations_eV": 4.75, "polarisation_of_plasmon_and_onset": "none, as they are those of the mean ε", "lowest_plasmon_eV": 20.55, "interband_onset_eV": null, "reflectance_percent": {"450 nm": 47, "550 nm": 45, "633 nm": 43, "650 nm": 44}, "permittivity_at_633_nm": {"ε1": 2.4, "ε2": 13}, "dip_in_reflectance": {"wavelength_nm": 610, "reflectance_percent": 43}, "interband_ε2": {"0.5 eV": 31, "0.75 eV": 20, "1 eV": 18, "1.25 eV": 15, "1.5 eV": 15, "2 eV": 13, "3 eV": 12, "5 eV": 8.0}, "colour_CIELAB": {"L*": 73, "a*": -2, "b*": -2, "C*": 3}, "sunlight_absorbed_by_an_opaque_piece_percent": 46, "daylight_through_a_10_nm_film_percent": 30, "width_of_hyperbolic_range_eV": 0.0, "absorption_of_a_small_sphere_in_water_um2_per_um3": {"400 to 700 nm": 16, "700 to 1350 nm": 8.4}, "mean_interband_ε2_from_800_to_2500_nm": 18}, "structure": {"cell": {"a": 3.727, "c": 7.171}, "sites": [["Sc", "1a", 0, 0, 0], ["Ni", "4i", 0, 0.5, 0.319], ["P", "1b", 0, 0, 0.5], ["P", "2h", 0.5, 0.5, 0.153]], "relaxed_in": "r²SCAN", "starting_structure": "a calculated one from the Alexandria database"}, "ground_state": {"method": "r²SCAN", "program": "dft", "energy_above_hull_meV_per_atom": 22, "magnetic_order": "none"}, "notes_on_the_results": {"notes": ["The free electrons' plasma energy is 4.94 eV (5.0 across c and 4.8 along c). The mean ε₁ first rises through zero at 1.55 eV, but with an ε₂ of 15 that is too damped to count as a plasmon. The lowest zero that is sharp, or has little loss, is the plasmon at 20.55 eV.", "The mean ε₂ of the transitions between bands is already over 1 at 0.3 eV, the lowest energy that is looked at, so no onset is given. A clear window, in which it stays under 1 just above the plasmon, is looked for only where the plasmon lies under 5 eV.", "At 633 nm, by axis, ε is 3.8 + 12i across c and −0.40 + 15i along c. Depending on the polarisation, it reflects 40% across c and 49% along c, a contrast of 9 points.", "The absorption of a small sphere of it in water has no strong, clear peak between 0.5 and 5 eV, but rises to 44 μm² per μm³ by 5 eV. The sphere's plasmon needs ε₁ near −3.5 and a small ε₂.", "From 2.39 eV to 3.41 eV, ε₁ is negative for one polarisation and positive for another, and that is the widest of several such stretches. But to count as hyperbolic it has to be larger in size than ε₂ in both, and no such range is 0.05 eV wide. Within that stretch it comes nearest at 2.71 eV, where ε is 2.1 + 14i across c and −1.9 + 14i along c."]}, "run_times": {"this_property": ["r²SCAN single point with independent-particle optics (8 atoms, 576 k-points, 109 bands, k·p interpolation between the k-points): 79 s on 4 vCPUs (AMD EPYC)."]}}